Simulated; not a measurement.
{"formula": "Gd2WO6", "space_group": "P2_12_12_1", "property": "a calculation that gave no result", "of": {"calculation": "a search for hops in a learned potential", "settings": {"ion": "Gd", "by": "interstitial"}}, "method": {"name": "a search for hops in a learned potential, for the crystal as relaxed in r²SCAN", "program": "UPET 0.3.1, and the DFT code"}, "notes": ["The remaining notes are on the crystal's structure and ground state.", "A real form can lie above another if it is made at high pressure or temperature. DFT can also misrank two forms, as r²SCAN puts rutile above anatase, and hcp Co above bcc.", "In a wide-gap oxide of Ti, V, Nb, Ta, Mo or W, the gap in r²SCAN is typically 0 to 15% below the measured edge of absorption, by our tests.", "r²SCAN can choose the wrong magnetic order, or give one to a crystal that really has none."], "caution": "The crystal's structure or ground state is in some doubt; see the notes after the results.", "structure": {"cell": {"a": 5.286, "b": 9.15, "c": 10.015}, "sites": [["Gd", "4a", 0.0218, 0.1037, 0.4648], ["Gd", "4a", 0.0342, 0.2194, 0.8711], ["W", "4a", 0.0405, 0.4954, 0.3482], ["O", "4a", 0.077, 0.8464, 0.0288], ["O", "4a", 0.1731, 0.9519, 0.2924], ["O", "4a", 0.1872, 0.6364, 0.8201], ["O", "4a", 0.1897, 0.6383, 0.2379], ["O", "4a", 0.226, 0.112, 0.0668], ["O", "4a", 0.2495, 0.5897, 0.492]], "relaxed_in": "r²SCAN", "starting_structure": "a calculated one from the Materials Project"}, "ground_state": {"method": "r²SCAN", "program": "dft", "energy_above_hull_meV_per_atom": 8, "magnetic_order": "antiferromagnetic", "kind_of_order_is_decided_in_this_method": false}, "notes_on_the_results": {"notes": ["No barrier is given for interstitial Gd in all three directions, since the search in the learned potential failed to reach the saddle of a hop that may decide the barrier. So DFT had no sound path to calculate. The search ran in the learned potential PET-OMat, in a supercell of 72 atoms that repeats every 10.6 Å, with the crystal's lattice held. The interstitial and its saddles were then relaxed again in a cell of 288 atoms (17.2 Å), whose energies are given. The potential has no notion of charge. The interstitial can rest in several forms. Form A is at (0.47, 0.10, 0.32), with 7 O at 2.17 to 2.47 Å and 4 Gd at 3.00 to 3.44 Å. Form B, which is 0.46 eV higher, is a pair of Gd atoms 3.29 Å apart that share one Gd2 site. Form C, which is 1.95 eV higher, is at (0.06, 0.28, 0.19), with 5 O at 2.15 to 2.40 Å, 2 more O at 2.79 to 2.89 Å, 2 W at 2.82 to 2.89 Å and 5 Gd at 2.95 to 3.44 Å. Form D, which is as low, is a pair of Gd atoms 2.96 Å apart that share one Gd1 site. Energies are counted from the interstitial's lowest form. The interstitial's lowest hops are one from form A to form B, of 1.54 Å, with its saddle at 0.64 eV in the smaller cell; one from form A to form B, in which 2 atoms move together, by 2.01 and 1.49 Å, at 0.67 eV; one from form A to form D, in which 2 atoms move together, by 1.71 and 1.16 Å, at 1.91 eV; one from form D to form B, in which 4 atoms move, but not in step, by 3.32, 2.74, 1.54 and 1.16 Å, at 1.95 eV; one from form D to form B, in which 3 atoms move, but not in step, by 2.81, 2.01 and 1.16 Å, at 1.97 eV. A saddle that is given only for the smaller cell couldn't be followed into the larger. Of 75 candidate hops, 35 were followed to a saddle, and 3 of those proved to be several hops in a row. The search dropped 3 of the 75 beforehand, for lying over about 5 eV halfway or for sliding to another resting place. As the potential relaxes them, without DFT, the hops that it followed to a saddle cross the crystal in all three directions at 2.24 eV, which is at best an upper limit. That figure doesn't count as a value. Halfway along, and roughly relaxed by the potential in the smaller cell, one hop whose saddle wasn't reached lies at 2.42 eV. The search broke down there, so that is no result. Every barrier, place, length and energy here, but the perfect crystal's, comes from structures that the learned potential relaxed and DFT didn't. For such a defect a potential can be much farther from DFT than for a simple ion in a salt. Fixed settings of the search for hops, unless a run says otherwise: BFGS relaxes the defect's forms to 0.015 eV/Å or for 150 steps, whichever comes first. Each hop is first relaxed halfway along, in up to 5 of the roomiest ways past the atoms in between. Only hops that may bear on a barrier, and a few more, get a band, by one of those ways. Another way gets one only if its middle lies below that band's top, so a lower way can be missed. A band starts with 5 to 9 images between its ends, and has springs of 1 eV/Å² and the improved tangent. FIRE moves it to 0.3 eV/Å or for 25 steps, and then, with its top image climbing and looser limits for the others, to 0.04 eV/Å or for 80 steps. A band that passes a resting place is split there. A top image that hasn't settled is then moved on its own, by BFGS. A hop is given up if its ends relax to other places, if over 0.12 eV/Å is left on its top image, or if an atom jumps over 2.2 Å between images. In a larger cell BFGS relaxes each form and saddle to 0.01 eV/Å or for 110 steps, with a saddle kept from moving along its unstable mode, or along its band if none is found. It counts as lost there if its fastest atom's distance to one of its 4 nearest neighbours changes by over 0.3 Å. Any band still running 120 minutes into the search is stopped, and so is any relaxation at 180 minutes. Fixed settings of the denser bands in PET-OMat: up to 12 hops that still have no saddle, and may decide the easiest path or the barrier that was asked for, get such bands from two starts, and keep the lower. Those have 7 to 35 images between their ends, whatever number the run has set, and springs of 5 eV/Å². FIRE moves them whole for up to 250 steps, and only then do their top images climb, by BFGS. They are given up 220 minutes into the search, and in this potential the search's other two limits on time are 180 minutes longer than usual. In the supercell the potential has 0.73 eV for the saddle that limits its own easiest path, and on the same structures, with no atom moved, a second potential, MACE-MPA-0, has 0.72 eV.", "The remaining notes are on the crystal's structure and ground state.", "The crystal lies 8 meV per atom above another structure of this formula, one built by analogy with a form of Sm₂WO₆, in space group P2/c.", "The magnetic order is undecided, since the lowest states are too close to rank with confidence."]}, "run_times": {"this_calculation": ["The learned potential PET-OMat, relaxations and nudged elastic bands for an interstitial's hops, then single points of the smaller cell in MACE-MPA-0 (73 atoms, at least 35 paths, minima and saddles relaxed again with 289 atoms): 4.2 h on 16 vCPUs (AMD EPYC)."]}}